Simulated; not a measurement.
{"material": "amorphous SiO₂/largely crystalline HfO₂ with an oxide layer of 75% Rb and 25% Mg", "family": "dipole layers between amorphous silica and largely crystalline hafnia", "design": {"dopant": "Rb", "codopant": "Mg", "share": 25}, "added_cations_1e14_per_cm2": {"Mg": 1.81, "Rb": 5.44}, "method": "Learned potentials made this structure. NEP89 quenched the two films, and PET-MAD relaxed them, and then, with every mass set to 25 u, melted the middle of the stack at 5000 K, held it at 3200 K for 4.5 ps, cooled it to 1400 K in 9 ps and then to 100 K, and relaxed it. r²SCAN in our DFT code at 500 eV (PAW, Γ point, dipole correction) then relaxed it for up to 12 steps, towards 0.12 eV/Å. Atoms tagged 0 stayed where the potentials put them, and those tagged 2 moved as one body. The undoped stacks' and crystalline oxides' values were calculated beforehand in our DFT code, with the same PAW files. A threshold shift is the vacuum step of a blank, which is the same stack with a layer of HfO₂, less this stack's.", "check_against_measurements": {"summary": "This method missed its check against measured shifts twice. At first, against the stack with no layer, only three of La, Al, Y, Mg and Sc had the right sign, where four were asked. The blank was brought in after that, and Ti, Ta, Sr and three lanthanides were tried, the last with Y standing in for them in the melt. Differences between layers were then 0.32 V off (root mean square), where 0.25 was allowed and predicting no change gives 0.44. Against the blank, ten of the 11 shifts were too negative, and two of the three measured as positive weren't reproduced. The most negative shift was about twice the largest reported for it, and for the four new elements with negative measured shifts, differences were no better than predicting none. So the check supports a large change's direction, and not its size. Most measured doses are unknown, and two values are inferred from abstracts. The other elements, and the gap, thickness and energy, are unchecked.", "properties": {"threshold shift": {"bar": "missed, with differences between layers 0.32 V off, where 0.25 was allowed and predicting no change gives 0.44, and two of three measured positive shifts not reproduced", "least_change_taken_as_resolved": "0.75 V"}}}, "limits": "There is no silicon channel, gate metal or fixed charge, and the layer was put at the interface by hand. The potentials have no explicit long-range electrostatics. PET-MAD's energies favour large dipoles more than r²SCAN's do, so it probably exaggerates differences between layers. The slab's free faces can set its gap. The melt's height is fixed by an assumed volume for each oxide, which the added thickness mostly repeats.", "zero_of_the_shifts": "The blank only adds HfO₂ to HfO₂, which should shift nothing, yet its vacuum step lies 0.26 ± 0.05 V from that of the stack with no layer, for an unknown cause. So the zero of these shifts is unsure by about that much, and those from the blank were mostly more negative than the measured ones.", "cells": 122, "threshold_shift_V": {"mean": -1.719, "standard_error": 0.12}, "added_thickness_angstrom": {"mean": 2.594, "standard_error": 0.025}, "slab_gap_r2SCAN_plus_HSE06_opening_eV": {"mean": 4.128, "standard_error": 0.084}, "energy_per_cation_from_crystalline_oxide_eV": {"mean": -1.401, "standard_error": 0.03}, "single_cells_shifts_V": [-1.65, -0.39, -1.54, -1.18, -1.79, -1.41, -2.3, -1.65, -0.24, -1.93, -1.66, -1.9, -1.55, -0.72, -1.68, -4.05, -2.03, -1.58, -3.39, -2.85, -0.92, -1.37, -3.71, 0.43, -1.48, -1.08, -1.39, -1.16, -0.99, -0.45, -2.58, -1.56, -0.7, -1.74, -4.89, -0.57, -1.67, -4.12, -4.72, 1.3, -0.07, -2.42, -5.09, -1.19, -1.45, -1.55, -0.92, -0.66, -0.47, -1.72, -1.68, -2.42, -1.55, -2.53, -2.7, -0.81, -1.07, -1.83, -0.1, -2.59, -1.36, -3.42, -1.83, -1.86, -3.01, -2.25, -1.23, -0.11, -3.58, 1.07, 1.38, -1.04, -5.24, 0.79, -1.52, -3.06, -0.89, 0.07, 0.02, -4.01, -2.95, -0.85, -1.22, -0.61, -0.02, -2.59, 0.65, -3.58, -0.89, -1.13, -3.6, 0.76, -2.62, -1.88, -2.44, -3.39, -1.41, -2.82, -3.18, -2.77, -1.71, -0.56, -2.49, -1.65, -3.55, -1.69, -2.22, -3.27, 0.35, -3.49, -0.42, -2.25, -3.13, -0.88, -1.55, -3.13, -2.23, -0.35, -2.34, -1.63, -0.46, -1.71], "report": "Means over 122 cells, each ± its standard error. Of its oxygens, 46% also bind Si and 60% Hf. Its depths have a standard deviation of 2.3 Å.\nRb: effective coordination number 5.4, with Rb–O bonds of 2.91 Å. Of its oxygens, 61% also bind Si and 46% Hf. Its depths have a standard deviation of 2.0 Å.\nAgainst the stack with no layer, Si–O–Si bridges change by +0.7 ± 0.2 a cell, and oxygens on just one Si by −1.1 ± 0.3. Against the blank, whose HfO₂ itself opens about two bridges, they change by +2.7 ± 0.2 and −5.2 ± 0.4.\nThickness added to the stack with no layer: +2.59 ± 0.02 Å. The melt was held 2.51 Å taller, by an assumed 34.7 Å³ for each added cation with its oxygen, so this thickness mostly repeats an input.\nGap of the whole slab: 4.13 ± 0.08 eV, against 5.10 in the blank. It is r²SCAN's mean of 3.13 eV, plus the 1.00 eV that HSE06 adds in 4 of the cells.\nIn r²SCAN the highest filled state lies 94% on O, with 26% in the two unmelted outer layers. In r²SCAN the lowest empty state lies 58% on O, 17% on Si, 16% on Hf, 8% on Rb, with 52% in the two unmelted outer layers. A state's shares are as our DFT code divides it among the atoms, and another division would give other shares.\nEnergy to take in a cation from MgO (space group 225, relaxed in r²SCAN in VASP) and Rb₂O (space group 225, relaxed in r²SCAN in VASP): −1.40 ± 0.03 eV. It includes what the fast quench leaves in the glass.\nr²SCAN's root mean square force on the melted atoms was 0.36 eV/Å before it relaxed them. The largest force left in a cell has a median of 0.11 eV/Å, and is at most 1.32.", "run_times": ["melt and quench of 2 cells with the learned potential PET-MAD, 64 runs (157 atoms): 2,213 to 6,063 s each on 4 vCPUs (AMD EPYC, Intel Xeon).", "r²SCAN relaxation in our DFT code, 122 runs (157 atoms): 121 to 1,077 s each on 16 vCPUs (AMD EPYC, Intel Xeon).", "HSE06 single point in our DFT code, 4 runs (157 atoms): 434 to 821 s each on 16 vCPUs (AMD EPYC, Intel Xeon)."]}